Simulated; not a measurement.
{"material": "amorphous Hf₈₁Ba₁₉ oxide", "family": "amorphous high-κ oxides", "design": {"base": "Hf", "second": "Ba", "second_percent": 19, "third": null, "third_percent": 0, "fourth": null, "fourth_percent": 0, "nitrogen": 0}, "nominal_atomic_percent": {"Ba": 6.76, "Hf": 28.83, "O": 64.41}, "method": "One cell of this glass, which learned potentials quenched from the melt and DFT then relaxed. One cell's values scatter about the glass's. Springs kept the hot anions from pairing. So fast a quench leaves more disorder than a real glass has, and the composition may really crystallise or unmix. VASP then calculated the cells in r²SCAN+rVV10 at one k-point, without spin. A cell counts as relaxed if no force is over 0.15 eV/Å. A learned potential proposes how the ions follow a strain or a field, and directions in which it slides are pinned. That can leave one cell's modulus a fifth too high. The moduli are Voigt's averages, an upper bound. Neighbours are counted within 1.32 times the cation's usual distance to its three nearest anions, and their means are over the cations. The mean bond length averages each kind of bond's median. The formation energy is from the elements' crystals and molecules, whose runs had their own cutoff and k-meshes, with no correction. The electrons' responses are plain r²SCAN's. The spectrum is of independent electrons on a finer mesh, with the empty bands raised by HSE06's shift. Tauc's line is fitted where α is 30,000 to 200,000 per cm, and no gap is given where it ends well below the cells' lowest transitions. The index is at 633 nm, from ε∞ in a finite field, with that spectrum's dispersion.", "check_against_measurements": {"summary": "Against measurements on dense films and bulk glasses of oxides and oxynitrides, this method's mean error, and its root-mean-square error in a change, were: density 1% low and 5% (45 cases); Young's modulus 18% low and 21% (29 cases); index 1% high and 3% (34 cases); dielectric constant κ 3% low and 37% (76 cases); Tauc gap 13% low and 23% (31 cases, and 1 with no value). Over amorphous materials of all sorts, they were 1% high and 2% for 50 bond lengths, and 1% high and 13% for 53 coordination numbers. No formation energy or thermal conductivity was compared.", "properties": {"density": {"bar": "met", "least_change_taken_as_resolved": "12%"}, "Young's modulus": {"bar": "missed, with an error in a change of 21% (23% among films), against a bar of 11% and 64% for predicting no change", "least_change_taken_as_resolved": "26%"}, "refractive index": {"bar": "missed, with an error in a change of 4.1% among films, against a bar of 3.5% and 19% for predicting no change", "least_change_taken_as_resolved": "7%"}, "dielectric constant κ": {"bar": "missed, with an error in a change of 37% (45% among films), against a bar of 15% and 90% for predicting no change", "least_change_taken_as_resolved": "57%"}, "Tauc gap": {"bar": "missed, with an error in a change of 23%, against a bar of 9% and 39% for predicting no change", "least_change_taken_as_resolved": "26%"}, "mean bond length": {"bar": "missed, with an error in a change of 2.7% among films, against a bar of 2% and 22% for predicting no change", "least_change_taken_as_resolved": "4%"}, "mean coordination number": {"bar": "missed, with an error in a change of 13% (15% among films), against a bar of 10% and 69% for predicting no change", "least_change_taken_as_resolved": "17%"}}}, "atoms_in_the_cell": {"Ba": 7, "Hf": 29, "O": 65}, "density_g_per_cm3": 8.112, "youngs_modulus_gpa": 119.26, "mean_coordination": 6.417, "mean_bond_length_angstrom": 2.26, "formation_energy_ev_per_atom": -3.648, "bulk_modulus_gpa": 102.884, "shear_modulus_gpa": 45.631, "failures": [], "structure_from_the_learned_potential": {"cubic_cell_side_angstrom": 11.379, "positions_angstrom": {"Ba": [[3.226, 9.274, 8.655], [9.048, 11.351, 7.827], [11.249, 3.256, 9.994], [5.823, 11.234, 5.897], [5.386, 2.07, 1.774], [2.852, 0.467, 4.254], [8.385, 7.777, 1.903]], "Hf": [[5.787, 9.921, 2.448], [7.321, 9.306, 10.092], [5.506, 7.779, 4.782], [5.356, 0.735, 9.35], [8.729, 10.519, 4.072], [3.059, 8.414, 3.054], [8.996, 2.606, 5.092], [4.992, 6.635, 10.381], [9.164, 0.108, 0.848], [6.875, 7.378, 7.599], [2.594, 11.085, 0.362], [0.256, 6.818, 8.411], [5.217, 4.053, 5.675], [3.312, 2.55, 7.337], [0.136, 1.788, 2.26], [2.171, 6.125, 6.152], [10.723, 4.757, 3.387], [10.062, 7.945, 5.416], [8.033, 5.485, 4.92], [2.546, 4.563, 2.955], [8.654, 5.952, 10.303], [0.262, 9.785, 2.582], [0.27, 3.463, 6.143], [8.44, 3.732, 1.266], [3.248, 3.459, 10.844], [10.86, 9.164, 10.444], [6.376, 3.651, 9.343], [5.318, 5.728, 2.181], [1.701, 6.592, 0.548]], "O": [[5.632, 8.596, 6.604], [10.166, 5.606, 9.152], [5.492, 0.251, 3.336], [10.897, 2.649, 4.144], [4.13, 10.955, 10.468], [9.396, 9.766, 5.873], [4.435, 4.643, 3.839], [4.379, 9.486, 4.322], [7.046, 9.2, 4.153], [10.549, 3.493, 1.685], [6.575, 10.682, 8.846], [1.698, 4.762, 11.018], [5.244, 3.503, 7.66], [3.187, 6.469, 2.148], [1.167, 4.814, 4.668], [8.829, 7.94, 10.708], [3.699, 10.043, 1.793], [9.192, 5.599, 0.811], [1.583, 9.427, 4.052], [3.877, 4.227, 1.332], [2.444, 2.825, 9.095], [5.147, 7.866, 2.655], [3.395, 7.12, 4.867], [0.28, 7.18, 6.262], [10.782, 1.224, 0.44], [2.718, 1.682, 0.315], [10.098, 8.976, 3.619], [6.104, 6.025, 6.01], [3.311, 4.529, 6.431], [1.884, 2.712, 2.814], [8.071, 3.935, 10.553], [3.264, 7.366, 10.88], [1.413, 8.403, 1.644], [8.185, 0.781, 5.098], [7.893, 10.581, 2.222], [4.457, 2.218, 5.479], [6.602, 4.22, 1.807], [2.249, 7.014, 7.962], [8.488, 6.986, 6.22], [8.043, 1.759, 1.054], [10.979, 8.718, 8.478], [6.763, 6.302, 3.599], [8.125, 8.632, 8.292], [4.118, 0.697, 7.81], [7.017, 1.875, 8.746], [9.678, 6.473, 3.893], [8.711, 3.999, 3.39], [10.088, 2.277, 6.768], [7.268, 3.642, 5.518], [10.229, 0.214, 2.932], [10.349, 9.641, 0.994], [6.418, 9.553, 0.47], [9.049, 10.601, 10.36], [0.403, 7.344, 10.527], [0.74, 4.855, 7.453], [1.342, 0.063, 2.082], [5.697, 8.096, 9.258], [5.181, 2.421, 10.527], [9.906, 4.539, 5.506], [0.835, 5.538, 2.204], [1.68, 2.057, 6.298], [6.207, 6.483, 0.484], [4.606, 4.769, 9.939], [6.97, 5.777, 9.003], [1.203, 10.241, 10.53]]}}, "structure_relaxed_by_dft": {"cubic_cell_side_angstrom": 11.368, "positions_angstrom": {"Ba": [[3.209, 9.296, 8.617], [9.027, 11.367, 7.828], [11.222, 3.238, 9.966], [5.822, 11.22, 5.9], [5.374, 2.061, 1.76], [2.864, 0.476, 4.223], [8.385, 7.764, 1.902]], "Hf": [[5.787, 9.909, 2.454], [7.306, 9.298, 10.076], [5.497, 7.766, 4.777], [5.343, 0.741, 9.338], [8.732, 10.502, 4.078], [3.054, 8.403, 3.052], [8.982, 2.604, 5.09], [4.995, 6.63, 10.352], [9.156, 0.089, 0.855], [6.877, 7.375, 7.583], [2.588, 11.067, 0.365], [0.281, 6.788, 8.424], [5.214, 4.056, 5.673], [3.302, 2.549, 7.318], [0.128, 1.785, 2.262], [2.165, 6.117, 6.15], [10.719, 4.762, 3.377], [10.064, 7.943, 5.427], [8.035, 5.482, 4.917], [2.549, 4.572, 2.95], [8.64, 5.935, 10.303], [0.257, 9.773, 2.583], [0.265, 3.462, 6.125], [8.437, 3.716, 1.27], [3.242, 3.461, 10.831], [10.828, 9.151, 10.416], [6.365, 3.651, 9.331], [5.322, 5.725, 2.176], [1.703, 6.597, 0.539]], "O": [[5.619, 8.59, 6.597], [10.166, 5.583, 9.166], [5.486, 0.252, 3.343], [10.879, 2.642, 4.142], [4.114, 10.945, 10.448], [9.391, 9.759, 5.886], [4.433, 4.666, 3.84], [4.375, 9.476, 4.316], [7.038, 9.192, 4.161], [10.534, 3.487, 1.682], [6.571, 10.684, 8.836], [1.689, 4.763, 11.0], [5.218, 3.517, 7.654], [3.191, 6.464, 2.13], [1.16, 4.816, 4.661], [8.799, 7.924, 10.692], [3.694, 10.037, 1.793], [9.182, 5.592, 0.822], [1.581, 9.424, 4.057], [3.873, 4.224, 1.331], [2.441, 2.805, 9.091], [5.143, 7.863, 2.654], [3.379, 7.106, 4.846], [0.286, 7.16, 6.269], [10.768, 1.211, 0.433], [2.742, 1.678, 0.335], [10.086, 8.963, 3.626], [6.113, 6.022, 6.008], [3.299, 4.517, 6.415], [1.864, 2.726, 2.811], [8.056, 3.925, 10.553], [3.27, 7.361, 10.87], [1.412, 8.386, 1.654], [8.182, 0.776, 5.103], [7.887, 10.565, 2.236], [4.461, 2.219, 5.465], [6.6, 4.213, 1.807], [2.274, 6.991, 7.969], [8.49, 6.987, 6.222], [8.027, 1.744, 1.059], [10.983, 8.693, 8.46], [6.765, 6.307, 3.589], [8.128, 8.636, 8.281], [4.11, 0.696, 7.79], [7.004, 1.883, 8.709], [9.679, 6.469, 3.9], [8.706, 3.995, 3.39], [10.078, 2.284, 6.772], [7.258, 3.645, 5.508], [10.22, 0.2, 2.929], [10.336, 9.613, 0.993], [6.411, 9.574, 0.468], [9.042, 10.584, 10.351], [0.387, 7.336, 10.528], [0.746, 4.851, 7.447], [1.332, 0.062, 2.071], [5.698, 8.098, 9.238], [5.182, 2.417, 10.519], [9.891, 4.532, 5.502], [0.837, 5.539, 2.194], [1.678, 2.053, 6.269], [6.202, 6.493, 0.48], [4.601, 4.758, 9.934], [6.959, 5.782, 9.001], [1.206, 10.201, 10.527]]}}, "run_times": ["melt and quench on the learned potential PET-MAD-S 1.6 (with VASP's single points, to correct its pressure), 6 runs (99 to 101 atoms): 4,856 to 14,527 s each on 4 vCPUs (AMD EPYC, Intel Xeon).", "r²SCAN+rVV10 relaxation in VASP, 6 runs (99 to 101 atoms): 347 to 1,986 s each on 16 vCPUs (AMD EPYC, Intel Xeon).", "r²SCAN response to a field in VASP, 4 runs (99 to 101 atoms): 1,092 to 2,416 s each on 16 vCPUs (AMD EPYC, Intel Xeon).", "r²SCAN+rVV10 force constants in VASP, 4 runs (99 to 101 atoms): 653 to 1,000 s each on 16 vCPUs (AMD EPYC).", "r²SCAN+rVV10 elastic constants in VASP, 6 runs (99 to 101 atoms): 1,037 to 1,641 s each on 16 vCPUs (AMD EPYC, Intel Xeon).", "HSE06 levels in VASP, 4 runs (99 to 101 atoms): 301 to 520 s each on 16 vCPUs (AMD EPYC, Intel Xeon).", "r²SCAN optical spectrum in VASP, 4 runs (99 to 101 atoms): 592 to 1,145 s each on 16 vCPUs (AMD EPYC, Intel Xeon)."]}